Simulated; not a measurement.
{"formula": "AgP15", "space_group": "P-1", "property": "one free layer's structure and bands, and the energy to peel it off the crystal", "method": {"name": "r²SCAN+rVV10, with HSE06 for the gap that is marked so", "program": "dft", "known_error": "In our tests its exfoliation energies lay within the wide scatter of measurements for three crystals and 35% under the one measurement for a fourth, the gaps of 11 monolayers were on average a fifth narrower than tunnelling spectra give on a substrate (which itself narrows them), and the ionisation energies of three dichalcogenides were within 0.15 eV of the usual values on a substrate, so that with the narrow gaps their affinities came out 0.4 to 0.6 eV too large, while wide-gap BN's ionisation energy was 1.5 eV too small. Those tests were all without HSE06."}, "notes": ["Here k is in the reciprocal vectors of the layer's cell.", "The layer's values leave out spin–orbit coupling.", "The layer was relaxed with about 14 Å of vacuum between its images, keeping its symmetry, and wasn't tested for distortions or unstable vibrations. Its cell is converged to about 0.3% by its stress, with any steps made between relaxations in fixed cells.", "The space group and the ground state are the bulk crystal's, as are the sizes of the errors in the later notes, though their warnings about the method hold for the layer too.", "The remaining notes are on the crystal's structure and ground state.", "The gap in r²SCAN+rVV10 is typically 20 to 30% too narrow, by our tests."], "caution": "Some of these results are doubtful; see the notes after them.", "structure": {"free_layer": {"layer_group_in_its_standard_setting": "p-1", "cell": {"a": 6.873, "b": 8.901, "gamma": 105.09}, "columns": ["element", "x", "y", "height_Å"], "atoms": [["Ag", 0.3259, 0.2299, -0.072], ["Ag", 0.6741, 0.7702, 0.072], ["P", 0.8402, 0.4462, -4.639], ["P", 0.1487, 0.7916, -4.392], ["P", 0.4788, 0.1153, -4.359], ["P", 0.5288, 0.3631, -3.913], ["P", 0.8348, 0.6774, -3.896], ["P", 0.1661, 0.0266, -3.603], ["P", 0.0283, 0.3565, -3.045], ["P", 0.3303, 0.6967, -2.88], ["P", 0.6627, 0.0276, -2.837], ["P", 0.5925, 0.3842, -1.724], ["P", 0.8207, 0.6252, -1.688], ["P", 0.8021, 0.2316, -1.609], ["P", 0.1066, 0.5462, -1.586], ["P", 0.4279, 0.8919, -1.475], ["P", 0.1725, 0.9931, -1.453], ["P", 0.8275, 0.0069, 1.453], ["P", 0.5721, 0.1081, 1.475], ["P", 0.8934, 0.4538, 1.586], ["P", 0.1979, 0.7684, 1.609], ["P", 0.1793, 0.3748, 1.688], ["P", 0.4075, 0.6158, 1.724], ["P", 0.3373, 0.9724, 2.837], ["P", 0.6697, 0.3033, 2.88], ["P", 0.9717, 0.6435, 3.045], ["P", 0.8339, 0.9734, 3.603], ["P", 0.1652, 0.3226, 3.896], ["P", 0.4712, 0.6369, 3.913], ["P", 0.5212, 0.8847, 4.359], ["P", 0.8513, 0.2084, 4.392], ["P", 0.1598, 0.5538, 4.639]], "relaxed_in": "r²SCAN+rVV10"}, "bulk_crystal": {"cell": {"a": 6.986, "b": 8.995, "c": 11.19, "alpha": 100.17, "beta": 99.13, "gamma": 106.04}, "sites": [["Ag", "2i", 0.1678, 0.2753, 0.5006], ["P", "2i", 0.0398, 0.8372, 0.3475], ["P", "2i", 0.0568, 0.4526, 0.2275], ["P", "2i", 0.1099, 0.2362, 0.8538], ["P", "2i", 0.1206, 0.6518, 0.6434], ["P", "2i", 0.1682, 0.8271, 0.0722], ["P", "2i", 0.1813, 0.4949, 0.9027], ["P", "2i", 0.1966, 0.0772, 0.1479], ["P", "2i", 0.2447, 0.6856, 0.3464], ["P", "2i", 0.2684, 0.0797, 0.3506], ["P", "2i", 0.2797, 0.8825, 0.7758], ["P", "2i", 0.3668, 0.5487, 0.6286], ["P", "2i", 0.4112, 0.7758, 0.2101], ["P", "2i", 0.4591, 0.5674, 0.8263], ["P", "2i", 0.449, 0.9979, 0.651], ["P", "2i", 0.4857, 0.177, 0.095]], "relaxed_in": "r²SCAN+rVV10", "starting_structure": "a calculated one from the Materials Project"}}, "values": {"exfoliation_energy_meV_per_Å2": 24.9, "exfoliation_energy_meV_per_atom": 47, "layer_band_gap_eV": 1.35, "layer_gap_is_direct": false, "layer_least_direct_gap_eV": 1.5, "layer_valence_top_at": "k = (0, 0.5)", "layer_conduction_bottom_at": "a point near k = (0.36, −0.23)", "layer_band_gap_hse06_eV": 1.84, "layer_ionisation_energy_eV": 5.39, "layer_electron_affinity_eV": 4.05, "layer_magnetic_order": "none", "layer_thickness_between_outermost_nuclei_Å": 9.28, "layer_strain_when_freed_percent": {"least": -2.0, "greatest": -0.2}, "layer_spacing_in_the_crystal_Å": 10.75, "shortest_contact_between_layers_Å": 3.28}, "ground_state": {"method": "r²SCAN+rVV10", "program": "dft", "energy_above_hull_meV_per_atom": 6, "magnetic_order": "none"}, "notes_on_the_results": {"notes": ["Where the edges lie is less sure than the gap, since other valleys may come close.", "In HSE06, by the DFT code, at the same positions and without spin–orbit coupling, the layer's gap is 1.84 eV, indirect by 0.18 eV. The crystal's gap in HSE06 is 1.64 eV.", "The shortest contact between the crystal's layers is P–P, which may be partly a chemical bond, unlike those in the van der Waals crystals of our tests."]}, "run_times": {"this_property": ["r²SCAN+rVV10 single point, 4 runs (32 atoms): from 3 s (36 k-points) to 3 s (12 k-points, cell with vacuum) on one H100 GPU, summing to 11 s.", "r²SCAN+rVV10 single point, 11 runs (32 atoms): from 7 s to 22 s (both of those: 36 k-points) on 16 vCPUs, summing to 2.0 min.", "r²SCAN+rVV10 relaxation in a fixed cell, 2 runs (32 atoms, 12 k-points, cell with vacuum, 8 steps): 17 to 51 s each on 16 vCPUs (AMD EPYC).", "r²SCAN+rVV10 relaxation in a fixed cell, 3 runs (32 atoms, 12 k-points, cell with vacuum): from 4 s (6 steps) to 4 s (8 steps) on one H100 GPU, summing to 11 s.", "r²SCAN+rVV10 single point with band energies, 3 runs (32 atoms, 12 k-points, cell with vacuum): from 13 s (bands at 15 k-points) to 38 s (bands at 56 k-points) on 16 vCPUs (AMD EPYC), summing to 83 s.", "HSE06 single point with band energies, 2 runs (32 atoms): 30 s (18 k-points, bands at 4 k-points) and 46 s (6 k-points, bands at 3 k-points, cell with vacuum) on 32 vCPUs (AMD EPYC).", "Together these used 1.9 vCPU-hours and 22 s of an H100."]}}